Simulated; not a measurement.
{"material": "amorphous In₁₃Te₈₇", "family": "selector and phase-change alloys", "design": {"base": "Te", "second": "In", "second_percent": 13, "third": null, "third_percent": 0, "fourth": null, "fourth_percent": 0}, "nominal_atomic_percent": {"In": 13.0, "Te": 87.0}, "method": "One cell of this glass. A learned potential (a NEP) made a melt of about 100 atoms at 1400 K. The DFT code then cooled it on r²SCAN+rVV10's own forces, from 1200 to 300 K at 14 K/ps under 0.3 GPa, at Γ, with large-core PAW datasets, a cutoff of 300 eV, a smearing of 0.15 eV, steps of 12 fs and a loose convergence of the electrons. It then relaxed the atoms and the volume at 0 K, with its usual datasets. One cell's values scatter about the glass's. The load was chosen to bring six trial glasses near their measured densities when a learned potential cooled them. So fast a quench leaves more disorder than a real glass has, and the composition may really crystallise or unmix. The DFT code calculated the cells in r²SCAN+rVV10 at Γ, without spin. A cell counts as relaxed if no force is over 0.15 eV/Å. A learned potential proposes how the ions follow a strain or a field, and directions in which it slides are pinned. That can leave one cell's modulus a fifth too high. The moduli are Voigt's averages, an upper bound. Neighbours are counted within 0.4 Å of the sum of their covalent radii but not across four-membered rings, and their means are over the atoms. The mean bond length averages each kind of bond's median. The formation energy is from the elements' crystals, in the same build and at the same cutoff but on their own k-meshes, with no correction. The electrons' responses are plain r²SCAN's. ε∞ and the Born charges are by perturbation theory, on a shifted 2×2×2 mesh. The spectrum is the DFT code's, of independent electrons on a 2×2×2 mesh, with the empty bands raised by HSE06's shift. Tauc's line is fitted where α is 100,000 to 400,000 per cm. The index is at 1550 nm, from that spectrum alone. The index leaves out the defects' absorption, below the Tauc gap or under 0.25 eV in r²SCAN. From that cut up to the foot of the range of Tauc's fit, or to 0.2 eV above the cut if that is higher, ε₂ is capped by a curve of Tauc's form, (1 − cut/E)², which is scaled to meet the spectrum there, so that ε₂ falls to zero with no step. That shape is a choice. The cut, and the share of ε₂ that the cap keeps, are the whole glass's. A nearly gapless cell's index can be a fifth from the others'. In plain r²SCAN this cell's gap is 0.33 eV at Γ, but 0.22 eV on the spectrum's mesh, so a gap at Γ overstates its band gap.", "check_against_measurements": "None of these values has been checked against measurements.", "atoms_in_the_cell": {"In": 14, "Te": 90}, "density_g_per_cm3": 5.734, "youngs_modulus_gpa": null, "mean_coordination": 2.635, "mean_bond_length_angstrom": 2.849, "formation_energy_ev_per_atom": -0.044, "refractive_index": 4.375, "tauc_gap_ev": 0.828, "bulk_modulus_gpa": null, "shear_modulus_gpa": null, "hse06_gap_between_levels_at_gamma_ev": 0.513, "failures": ["It gave no response to a field. Its gap in r²SCAN is under 0.25 eV, at Γ or on a 2×2×2 mesh, which is too narrow for a response to a field."], "structure_relaxed_by_dft": {"cubic_cell_side_angstrom": 15.592, "positions_angstrom": {"In": [[11.473, 8.838, 7.306], [2.835, 4.934, 14.876], [6.586, 1.771, 5.569], [7.222, 8.259, 9.748], [1.971, 11.842, 9.155], [12.044, 12.238, 12.811], [8.846, 10.667, 15.442], [6.277, 6.01, 6.249], [2.394, 4.281, 11.099], [3.392, 14.365, 5.477], [3.371, 8.23, 7.648], [0.386, 7.217, 12.589], [15.28, 8.294, 6.99], [13.283, 2.688, 1.76]], "Te": [[0.481, 7.56, 1.142], [4.056, 12.807, 3.184], [2.023, 0.987, 4.443], [8.924, 5.228, 6.079], [9.819, 7.377, 10.334], [11.372, 13.526, 4.982], [4.168, 10.756, 11.836], [9.802, 2.01, 15.381], [10.962, 7.654, 3.777], [12.422, 4.321, 5.43], [8.922, 7.866, 15.381], [13.982, 12.213, 9.507], [13.137, 0.091, 5.392], [7.886, 10.469, 8.162], [2.067, 12.401, 15.344], [12.448, 7.079, 13.3], [4.579, 2.773, 13.889], [4.616, 3.885, 5.17], [10.883, 4.784, 13.942], [0.08, 3.795, 2.806], [5.272, 8.732, 0.929], [5.588, 15.138, 7.003], [0.084, 15.244, 7.82], [8.277, 1.201, 10.792], [8.776, 14.215, 5.674], [3.5, 2.166, 8.062], [15.544, 3.44, 12.333], [8.414, 2.841, 7.371], [13.297, 12.221, 15.365], [9.21, 11.983, 13.014], [13.138, 9.358, 3.434], [11.937, 1.544, 8.304], [1.788, 4.373, 8.379], [1.557, 0.97, 13.874], [3.149, 13.715, 13.009], [11.834, 5.087, 1.155], [0.707, 15.342, 2.289], [5.661, 4.575, 2.607], [14.45, 5.611, 10.858], [14.879, 3.099, 5.772], [6.383, 9.176, 12.362], [11.454, 1.89, 3.898], [9.908, 13.828, 8.246], [6.974, 12.301, 2.932], [6.881, 5.939, 12.611], [9.096, 4.584, 11.361], [10.416, 10.244, 9.529], [14.835, 13.208, 3.462], [6.746, 4.334, 14.802], [13.113, 6.572, 7.62], [1.823, 7.441, 5.426], [2.106, 0.137, 9.637], [13.625, 10.441, 6.009], [7.933, 14.132, 10.071], [5.511, 8.24, 4.703], [11.422, 13.849, 1.007], [0.87, 13.248, 11.35], [7.495, 8.098, 2.508], [9.977, 11.65, 2.205], [14.576, 6.402, 3.191], [9.335, 9.063, 5.572], [5.083, 14.718, 0.199], [14.553, 2.492, 8.583], [0.55, 11.023, 2.352], [15.538, 9.909, 13.123], [6.124, 11.437, 0.391], [7.655, 1.134, 3.033], [1.246, 12.794, 6.626], [4.74, 12.118, 9.353], [6.501, 15.396, 13.475], [15.1, 14.745, 14.684], [5.283, 1.575, 1.577], [5.086, 10.354, 6.816], [5.224, 6.421, 8.87], [9.521, 3.594, 2.1], [1.229, 9.062, 9.353], [12.827, 0.906, 15.174], [12.36, 14.262, 10.851], [4.658, 2.622, 11.074], [11.591, 8.715, 15.423], [2.696, 9.812, 14.629], [3.421, 6.086, 1.835], [1.998, 2.138, 0.731], [8.944, 14.526, 14.47], [2.697, 10.421, 4.02], [11.745, 3.007, 10.673], [3.173, 6.642, 12.48], [10.65, 0.915, 12.27], [15.584, 5.432, 14.849], [13.258, 10.069, 11.275]]}}, "notes_on_the_results": {"why_null": "Values of youngs_modulus_gpa, bulk_modulus_gpa and shear_modulus_gpa that aren't known to be sound are left out."}, "run_times": ["melt and quench on a learned NEP in LAMMPS, and an anneal on PET-MAD-S 1.6, of which only 4 hot melts are used here, 6 runs (97 to 104 atoms): 841 to 1,400 s each on 4 vCPUs (AMD EPYC).", "r²SCAN+rVV10 dynamics in the DFT code, for one of a quench's four stages, 16 runs (97 to 104 atoms): 155 to 255 s each on one H100.", "r²SCAN+rVV10 relaxation, 4 runs (97 to 104 atoms): 168 to 450 s each on 8 vCPUs (Intel Xeon).", "r²SCAN optical spectrum and HSE06 levels in the DFT code, 4 runs (97 to 104 atoms): 177 to 424 s each on 16 vCPUs (AMD EPYC, Intel Xeon).", "r²SCAN+rVV10 elastic constants in the DFT code, with the ions' moves proposed by the learned potential PET-MAD-S 1.6, 4 runs (97 to 104 atoms): 208 to 640 s each on 16 vCPUs (AMD EPYC, Intel Xeon).", "r²SCAN response to a field in the DFT code, 2 runs (97 to 104 atoms): 25 to 37 s each on one H100.", "r²SCAN+rVV10 force constants in the DFT code, along moves proposed by the learned potential PET-MAD-S 1.6, 2 runs (97 to 104 atoms): 180 to 233 s each on 16 vCPUs (AMD EPYC)."]}